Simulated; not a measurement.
{"formula": "Na2PtH4", "space_group": "I4/mmm", "property": "infrared spectrum", "method": {"name": "r²SCAN, from the harmonic vibrations at Γ and the Born charges", "program": "dft", "known_error": "In our tests of r²SCAN on 200 measured infrared and Raman lines of 41 crystals, half of the frequencies were within 1.6% and nine in ten within 7%, soft ones worst, but no intensity was compared with a measurement."}, "notes": ["Only a few kinds of bond are examined in naming a mode's motion, so it may also stretch others.", "The lines are at their harmonic, transverse frequencies. Stability away from Γ wasn't calculated. Intensities are areas, averaged over directions and for a mole of the formula as it's written. A relative one has the largest as 100, and is null where symmetry forbids the line. Brackets give the direction of the field that is absorbed. Only the main shares of the kinetic energy are given.", "The values leave out spin–orbit coupling.", "The remaining notes are on the crystal's structure and ground state.", "The gap in r²SCAN is typically 20 to 30% too narrow, by our tests.", "With spin–orbit coupling a gap in r²SCAN is usually too narrow, so it needn't be nearer the real one than the gap without."], "values": {"infrared_active_lines": 5, "strongest_line_cm-1": 1747, "its_intensity_km_per_mol": 3009, "total_intensity_km_per_mol": 3406, "highest_polar_longitudinal_frequency_cm-1": 1818, "lines": [{"frequency_cm-1": 141, "symmetry": "Eu (⊥ c)", "relative_intensity": 7, "raman_active": false, "kinetic_energy": "Na 81%, Pt 19%"}, {"frequency_cm-1": 149, "symmetry": "Eg", "relative_intensity": null, "raman_active": true, "kinetic_energy": "Na 99%"}, {"frequency_cm-1": 151, "symmetry": "A2u (∥ c)", "relative_intensity": 4, "raman_active": false, "kinetic_energy": "Na 81%, Pt 19%"}, {"frequency_cm-1": 189, "symmetry": "B1g", "relative_intensity": null, "raman_active": true, "kinetic_energy": "Na 100%"}, {"frequency_cm-1": 425, "symmetry": "A2g", "relative_intensity": null, "raman_active": false, "kinetic_energy": "H 100%", "motion": "turns PtH₄ groups"}, {"frequency_cm-1": 465, "symmetry": "Eg", "relative_intensity": null, "raman_active": true, "kinetic_energy": "H 99%", "motion": "turns PtH₄ groups"}, {"frequency_cm-1": 858, "symmetry": "B1u", "relative_intensity": null, "raman_active": false, "kinetic_energy": "H 100%", "motion": "bends PtH₄ groups"}, {"frequency_cm-1": 890, "symmetry": "B1g", "relative_intensity": null, "raman_active": true, "kinetic_energy": "H 100%", "motion": "bends PtH₄ groups"}, {"frequency_cm-1": 892, "symmetry": "A2u (∥ c)", "relative_intensity": 1, "raman_active": false, "kinetic_energy": "H 98%", "motion": "bends PtH₄ groups"}, {"frequency_cm-1": 920, "symmetry": "Eu (⊥ c)", "relative_intensity": 1, "raman_active": false, "kinetic_energy": "H 99%", "motion": "bends PtH₄ groups"}, {"frequency_cm-1": 1747, "symmetry": "Eu (⊥ c)", "relative_intensity": 100, "raman_active": false, "kinetic_energy": "H 99%", "motion": "stretches Pt–H antisymmetrically"}, {"frequency_cm-1": 2095, "symmetry": "B2g", "relative_intensity": null, "raman_active": true, "kinetic_energy": "H 100%", "motion": "stretches Pt–H antisymmetrically"}, {"frequency_cm-1": 2106, "symmetry": "A1g", "relative_intensity": null, "raman_active": true, "kinetic_energy": "H 100%", "motion": "stretches Pt–H symmetrically"}]}, "structure": {"cell": {"a": 5.209, "c": 6.627}, "sites": [["Na", "4d", 0, 0.5, 0.25], ["Pt", "2a", 0, 0, 0], ["H", "8h", 0.2231, 0.2231, 0]], "relaxed_in": "r²SCAN", "starting_structure": "a measured one, of the deuterated compound, from the Crystallography Open Database"}, "ground_state": {"method": "r²SCAN", "program": "dft", "energy_above_hull_meV_per_atom": 0, "magnetic_order": "none"}, "notes_on_the_results": {"notes": ["By symmetry, the optical modes are A1g + 2B1g + B2g + 2Eg, seen in Raman spectra alone; 2A2u + 3Eu, seen in infrared spectra alone; and A2g + B1u, seen in neither.", "The Born charges, as means over directions and each element's atoms, are 1.03 for Na, −0.85 for Pt and −0.30 for H. A line's dipole needn't follow from the mean Born charges, since their principal values run from −1.73 to −0.40 for Pt and from −0.89 to 0.08 for H."]}, "run_times": {"this_property": ["r²SCAN DFPT Γ-point phonons, permittivity and Born charges with their ground state (7 atoms, 192 k-points, further k-points of its own for the field's response): 13 s on 16 vCPUs (AMD EPYC)."]}}